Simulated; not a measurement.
{"formula": "MnHf4S8", "space_group": "R-3m", "property": "band gap", "method": {"name": "HSE06, without phonons or spin–orbit coupling", "program": "dft", "known_error": "In our tests HSE06 left no gap in two magnets that are measured to have one of about 1 eV or more."}, "notes": ["The calculation keeps the crystal's symmetry, so it could miss a gap that needs orbitals or charges to order, or atoms to pair.", "The remaining notes are on the crystal's structure and ground state.", "Without a U, r²SCAN can turn an insulating sulfide or selenide with moments into a metal, as r²SCAN did GaV₄S₈ in our tests, though most such metals had no gap in HSE06 either.", "r²SCAN can give a metal moments that are too large, or that the real one lacks, and can choose the wrong order."], "structure": {"cell": {"a": 7.198, "c": 18.227}, "sites": [["Mn", "3a", 0, 0, 0], ["Hf", "3b", 0, 0, 0.5], ["Hf", "9d", 0.5, 0, 0.5], ["S", "6c", 0, 0, 0.2462], ["S", "18h", 0.1667, 0.8333, 0.5825]], "relaxed_in": "r²SCAN", "starting_structure": "a calculated one from the Alexandria database"}, "values": {"band_gap_eV": 0.0}, "ground_state": {"method": "r²SCAN", "program": "dft", "energy_above_hull_meV_per_atom": 18, "band_gap_eV": 0.0, "band_gap_with_spin_orbit_eV": 0.0, "magnetic_order": "antiferromagnetic"}, "run_times": {"this_property": ["HSE06 single point with band energies, 2 runs (26 atoms, 30 k-points, bands at 6 k-points, spin-polarised): 2.1 to 2.2 min each on 32 vCPUs (AMD EPYC).", "PBEsol+U single point, 2 runs (26 atoms, 4 k-points, spin-polarised): 13 to 44 s each on 4 vCPUs.", "PBEsol+U search for the lowest filling of the orbitals (26 atoms, 4 k-points, spin-polarised, light settings): 8 s on 4 vCPUs (AMD EPYC).", "Together these used 2.4 vCPU-hours."]}}